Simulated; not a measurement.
{"formula": "CaCu2S2", "space_group": "I4_1/amd", "property": "band gap under pressure", "method": {"name": "r²SCAN, from cells of slightly less and more volume with the shape and atoms relaxed, at 0 K", "program": "dft", "known_error": "In our tests of r²SCAN on nine mostly stiff crystals without moments, the gap's dE/d ln V was on average 1.0 eV from the measured one and its dE/dP 7 meV per GPa, though a soft crystal's error per GPa can be many times that."}, "notes": ["The remaining notes are on the crystal's structure and ground state.", "r²SCAN puts Cu's and Ag's filled d levels too high, so such a compound's gap is typically 0.6 to 1.1 eV too narrow, and can close."], "caution": "The crystal's structure or ground state is in some doubt; see the notes after the results.", "structure": {"origin_choice": 2, "cell": {"a": 5.788, "c": 11.76}, "sites": [["Ca", "4a", 0, 0.75, 0.125], ["Cu", "8d", 0, 0, 0.5], ["S", "8e", 0, 0.25, 0.1151]], "relaxed_in": "r²SCAN", "starting_structure": "a calculated one from the Alexandria database"}, "values": {"gap_slope_with_pressure_meV_per_GPa": -58.5, "gap_slope_with_log_volume_eV": 2.76, "least_direct_gap_slope_with_log_volume_eV": 2.76, "hydrostatic_bulk_modulus_GPa": 47.3}, "ground_state": {"method": "r²SCAN", "program": "dft", "energy_above_hull_meV_per_atom": 69, "band_gap_eV": 1.84, "magnetic_order": "none"}, "notes_on_the_results": {"notes": ["With 2% less and more volume (steps of 0.02 in ln V), and the shape and atoms relaxed, the pressure changes by +0.99 and −0.90 GPa, which is a bulk modulus of 47.3 GPa. Each 1% of volume changes a by 0.46% and c by 0.08%.", "The r²SCAN gap changes by −55 meV when squeezed and by +55 meV when stretched, so dE/d ln V is 2.76 eV and dE/dP is −58.5 meV per GPa.", "The gap stays direct, so the least direct gap has nearly the same slope.", "The remaining notes are on the crystal's structure and ground state.", "Another structure of this formula, a measured one (COD 4001658) in space group P-3m1, lies 52 meV per atom below the crystal."]}, "run_times": {"this_property": ["r²SCAN relaxation in a fixed cell, 4 runs (10 atoms, 200 k-points): from 5 s to 11 s (both of those: 3 steps) on 16 vCPUs, summing to 27 s.", "r²SCAN relaxation in a fixed cell (10 atoms, 200 k-points, 1 step): 16 s on 4 vCPUs (AMD EPYC).", "r²SCAN single point with band energies, 3 runs (10 atoms, 75 k-points, bands at 37 k-points): 17 s each on 4 vCPUs (Intel Xeon), summing to 51 s.", "Together these used 12 vCPU-minutes."]}}